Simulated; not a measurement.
{"formula": "Y2CuTiS5", "space_group": "Cmc2_1", "property": "band gap", "method": {"name": "HSE06, without phonons or spin–orbit coupling", "program": "dft", "known_error": "In our tests on 44 magnetic insulators of 3d metals, HSE06 missed the measured gap, mostly an edge of absorption, by 0.7 eV on average, and was usually too wide."}, "notes": ["Whether the gap is direct is judged in the zone of the magnetic cell, which is twice as large as the crystal's primitive cell and folds its bands.", "HSE06 can hold up moments and open a false gap in a compound that is really a metal, as many with one d electron or a mixed valence are.", "The remaining notes are on the crystal's structure and ground state.", "r²SCAN can choose the wrong magnetic order, or give one to a crystal that really has none."], "values": {"band_gap_eV": 1.64, "gap_type": "indirect", "least_direct_gap_eV": 1.78, "sizes_of_the_largest_moments_within_atomic_spheres_μB": {"Ti": 0.74}}, "structure": {"cell": {"a": 3.751, "b": 16.056, "c": 11.198}, "sites": [["Y", "4a", 0, 0.1131, 0], ["Y", "4a", 0, 0.1287, 0.3832], ["Cu", "4a", 0, 0.4352, 0.2418], ["Ti", "4a", 0, 0.1915, 0.6773], ["S", "4a", 0, 0.0488, 0.6343], ["S", "4a", 0, 0.2879, 0.0249], ["S", "4a", 0, 0.3064, 0.3327], ["S", "4a", 0, 0.3513, 0.6861], ["S", "4a", 0, 0.4967, 0.9155]], "relaxed_in": "r²SCAN", "starting_structure": "a calculated one from the Alexandria database"}, "ground_state": {"method": "r²SCAN", "program": "dft", "energy_above_hull_meV_per_atom": 67, "band_gap_eV": 0.72, "magnetic_order": "antiferromagnetic"}, "run_times": {"this_property": ["HSE06 single point with band energies (36 atoms, 12 k-points, bands at 8 k-points, spin-polarised): 1.7 min on 32 vCPUs (AMD EPYC)."]}}